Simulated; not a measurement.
{"formula": "SrAgCrTe3", "space_group": "P2_1/m", "property": "electric field gradients and quadrupole couplings", "method": {"name": "r²SCAN+rVV10", "program": "dft", "known_error": "In our tests on 74 crystals, none a known magnet or with a U, 83 quadrupole couplings lay typically 10% from the measured ones, but small ones can be far off, and in four salts with nearly degenerate d orbitals Fe's Mössbauer splittings were mostly 1.6 to 3 times too large."}, "notes": ["The gradients are for atoms at rest. Vzz is the tensor's principal value of largest size. A coupling is the size of eQVzz/h, for the isotope's tabulated quadrupole moment Q (Stone, IAEA, INDC(NDS)-0833, 2021). A site's number counts its element's sites in the structure's order.", "Spin–orbit coupling is left out, which can move the gradients at and beside Te. In our tests it moved some heavy elements' by next to nothing, and Bi's in Bi₂Se₃ by over half.", "The gradients are those of the magnetic state, whose order, uneven filling of the orbitals or slight distortion can give a site a gradient or an asymmetry that the structure's symmetry forbids. Where it makes a site's atoms differ, the largest is given. An NQR line leaves out the hyperfine field of that order, which would split it.", "The remaining notes are on the crystal's structure and ground state.", "The ground state's band edges weren't searched for again with spin–orbit coupling, so its gap with that may be too wide. The ground state's two gaps alone don't show whether spin–orbit coupling has inverted the bands.", "r²SCAN+rVV10 can choose the wrong magnetic order, or give one to a crystal that really has none."], "caution": "Some of these results are doubtful; see the notes after them.", "values": {"sites": {"Ag": {"Vzz_1e21_V_per_m2": 1.17, "asymmetry": 0.35}, "Sr": {"Vzz_1e21_V_per_m2": 2.39, "asymmetry": 0.37, "isotope": "87Sr", "quadrupole_coupling_size_MHz": 17.6, "highest_NQR_line_MHz": 2.9}, "Cr": {"Vzz_1e21_V_per_m2": 0.64, "asymmetry": 0.98, "isotope": "53Cr", "quadrupole_coupling_size_MHz": 2.33, "highest_NQR_line_MHz": 1.34}, "Te1": {"Vzz_1e21_V_per_m2": -8.27, "asymmetry": 0.07}, "Te2": {"Vzz_1e21_V_per_m2": -6.81, "asymmetry": 0.09}, "Te3": {"Vzz_1e21_V_per_m2": 17.5, "asymmetry": 0.69}}}, "structure": {"cell": {"a": 8.155, "b": 4.256, "c": 9.749, "beta": 105}, "sites": [["Ag", "2e", 0.0765, 0.25, 0.0884], ["Sr", "2e", 0.2099, 0.25, 0.7708], ["Cr", "2e", 0.672, 0.25, 0.6532], ["Te", "2e", 0.1108, 0.25, 0.3801], ["Te", "2e", 0.5544, 0.25, 0.3642], ["Te", "2e", 0.7111, 0.25, 0.9537]], "relaxed_in": "r²SCAN+rVV10", "starting_structure": "a calculated one from the Open Quantum Materials Database"}, "ground_state": {"method": "r²SCAN+rVV10", "program": "dft", "energy_above_hull_meV_per_atom": 54, "magnetic_order": "antiferromagnetic"}, "notes_on_the_results": {"notes": ["By Löwdin's projections, Cr's d orbitals hold 4.81 electrons, and dxy + dx²−y² − (dxz + dyz)/2 − dz² is +0.01, with z along the axis of Vzz. These counts move charge from anions to cations, so they compare only between sites with like neighbours, and to about 0.03 electron. A positive imbalance makes Vzz more positive, but uneven p orbitals, which aren't counted, often outweigh it.", "Where the asymmetry is near 1, Vzz's sign and axis say little.", "The remaining notes are on the crystal's structure and ground state.", "Calculated moments can open a gap as narrow as this crystal's in one that is really a metal, as r²SCAN's do in TaSe₂, though a real gap may also be wider."]}, "run_times": {"this_property": ["r²SCAN+rVV10 single point with electric field gradients (24 atoms, 144 k-points, spin-polarised): 2.8 min on 16 vCPUs (AMD EPYC).", "r²SCAN+rVV10 single point (24 atoms, 144 k-points, spin-polarised): 3.9 min on 16 vCPUs (AMD EPYC).", "Together these used 1.8 vCPU-hours."]}}